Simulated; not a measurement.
{"formula": "Ni2SeS", "space_group": "Cmm2", "property": "orbital make-up of the electronic states", "method": {"name": "r²SCAN, with Löwdin's projections of the states", "program": "our DFT code", "known_error": "In our tests on 61 crystals, our DFT code and VASP agreed within 0.05 eV on a centre and 1 point on a share nine times in ten, but another choice of orbitals often changes a share by 10 to 60% of itself, and typically moves a centre by 0.1 eV, or by 0.3 for an early metal's d and 0.7 for a metal's p."}, "notes": ["Our DFT code projects the states on free atoms' orbitals, made orthogonal by Löwdin's method, and our own script averages over energy, so counts and shares are approximate.", "A shell's centre is the mean energy of the middle 80% of its filled states, over all its element's atoms, and its marks are the means around their 10% and 90% points. Its count includes its share of the bonds, so a formally empty shell has one too.", "Energies are from the Fermi level, and states are counted down to −12 eV, or −17 for Se 4p and S 3p. A shell may have gaps between its marks, so its centre is a mean and needn't be a level. Weight in a distant band can pull a mark far out, and the centre too.", "Densities of states are of both spins, and are converged to about 5%, except beside narrow peaks and in dips. Those at the Fermi level are averaged over about 0.1 eV, so beside a steep edge they take in its tail.", "The rest of the states lies in shells that aren't named, such as most elements' outer s, or in no orbital, as between the atoms. Most metals' empty p shells aren't projected on, so their neighbours' counts and shares take in part of that weight.", "These states are calculated without spin–orbit coupling, which would split Se 4p."], "structure": {"cell": {"a": 7.246, "b": 7.423, "c": 5.175}, "sites": [["Ni", "2a", 0, 0, 0], ["Ni", "2a", 0, 0, 0.4963], ["Ni", "4c", 0.25, 0.25, 0.0201], ["Se", "4d", 0.2665, 0, 0.748], ["S", "4e", 0, 0.2383, 0.2512]], "relaxed_in": "r²SCAN", "starting_structure": "a calculated one from the Open Quantum Materials Database"}, "values": {"filled_shells": {"Ni 3d": {"electrons_per_atom": 8.7, "centre_eV": -2.28, "lower_mark_eV": -4.6, "upper_mark_eV": -0.7}, "Se 4p": {"electrons_per_atom": 4.5, "centre_eV": -4.12, "lower_mark_eV": -6.1, "upper_mark_eV": -0.8}, "S 3p": {"electrons_per_atom": 4.6, "centre_eV": -4.82, "lower_mark_eV": -6.3, "upper_mark_eV": -1.2}}, "states_at_the_fermi_level_per_eV_per_atom": 1.01, "mean_states_per_eV_per_atom_in_ranges_from_the_fermi_level": {"−1.5 to 0 eV": 0.96, "−0.3 to 0 eV": 0.91, "0 to 0.3 eV": 0.92, "0 to 1.5 eV": 0.66}, "shares_at_the_fermi_level_percent": {"Ni 3d": 60, "Se 4p": 19, "S 3p": 16, "the rest": 4}, "states_at_the_fermi_level_per_eV_per_atom_of_its_element": {"Ni 3d": 1.21, "Se 4p": 0.78, "S 3p": 0.66}}, "ground_state": {"method": "r²SCAN", "program": "our DFT code", "energy_above_hull_meV_per_atom": 91, "magnetic_order": "none"}, "notes_on_the_results": {"notes": ["Within 1.5 eV of the Fermi level the density of states, per eV and atom and averaged over about 0.1 eV, is highest (1.39) at the lower end of that range. Within 1.5 eV of the Fermi level it is lowest (0.080) at the upper end of that range."]}, "run_times": {"this_property": ["Our DFT code, r²SCAN single point with density of states, 2 runs (8 atoms, 13×13×13 k-mesh for the density of states, spin-polarised): 2.0 min (7×7×7 k-mesh) and 5.5 min (11×11×11 k-mesh) on 16 vCPUs (AMD EPYC)."]}}